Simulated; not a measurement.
{"formula": "CuSnSbS4", "space_group": "Imma", "property": "plasma frequency and Fermi velocity", "method": {"name": "r²SCAN", "program": "The DFT code and BoltzTraP2 26.3.1", "known_error": "In our tests on 28 metals, its plasma frequencies missed the measured ones by 13% in the median and were mostly too high, most of all in the magnets Fe and FeSn, at 1.7 and 2.6 times the measured."}, "notes": ["BoltzTraP2 interpolated the bands from 125 irreducible k-points. The sums over the Fermi surface are at 300 K, without spin–orbit coupling. The plasma frequency is Drude's, unscreened. All electrons are taken to have one mean free path λ, which isn't calculated. Correlations that make electrons heavier are left out.", "The remaining notes are on the crystal's structure and ground state.", "r²SCAN puts Cu's and Ag's filled d levels too high, so such a compound's gap is typically 0.6 to 1.1 eV too narrow, and can close."], "caution": "Some of these results are doubtful; see the notes after them.", "structure": {"cell": {"a": 7.512, "b": 7.683, "c": 10.589}, "sites": [["Cu", "4e", 0, 0.25, 0.6316], ["Sn", "4a", 0, 0, 0], ["Sb", "4c", 0.25, 0.25, 0.25], ["S", "8h", 0, 0.0059, 0.7557], ["S", "8i", 0.2415, 0.25, 0.9916]], "relaxed_in": "r²SCAN", "starting_structure": "a calculated one from the Alexandria database"}, "values": {"plasma_frequency_eV": 1.33, "rms_fermi_velocity_1e5_m_per_s": 2.65, "resistivity_times_mean_free_path_1e-16_ohm_m2": 83.3, "lowest_plasma_frequency_eV": 1.27, "highest_plasma_frequency_eV": 1.36, "resistivity_times_mean_free_path_along_best_axis_1e-16_ohm_m2": 78.0, "resistivity_times_mean_free_path_along_worst_axis_1e-16_ohm_m2": 88.1}, "ground_state": {"method": "r²SCAN", "program": "dft", "energy_above_hull_meV_per_atom": 64, "magnetic_order": "none"}, "notes_on_the_results": {"notes": ["The plasma frequency is 1.36 eV along a, 1.35 along c and 1.27 along b, with a root mean square of 1.33. On their own k-mesh, these sums have 0.21 states per eV and atom at the Fermi level.", "The resistivity times λ is 78.0 × 10⁻¹⁶ Ω m² along a, 84.4 along c and 88.1 along b, with a harmonic mean of 83.3.", "In this method it has few carriers, whose number rests on a slight overlap of the bands, so these figures are only rough."]}, "run_times": {"this_property": ["r²SCAN single point with band energies, 3 runs (14 atoms, 144 k-points): from 12 s (bands at 46 k-points) to 34 s (bands at 320 k-points) on 16 vCPUs (AMD EPYC), summing to 60 s.", "BoltzTraP2, band interpolation and Boltzmann transport, 2 runs (14 atoms, 4 bands): 2 s (46 irreducible k-points) and 2 s (125 irreducible k-points) on 4 vCPUs (Intel Xeon).", "Together these used 16 vCPU-minutes."]}}